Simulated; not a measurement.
{"property": "XPS core-level shifts at a defect", "host": "4H-SiC", "formula": "SiC", "space_group": "P6_3mc", "defect": "Ga on a site of Si next to a vacancy of C", "symbol": "Ga_Si–v_C(+1)", "charge": 1, "series": ["Core-level shifts of Ga in 4H-SiC", "Core-level shifts of the host's atoms around a guest on a site of Si next to a vacancy of C in 4H-SiC"], "method": "Every value is calculated by DFT, and not measured, in the plane-wave PAW program VASP 6.6.1. The cell has 160 sites, on a lattice from r²SCAN in our DFT code, with one mean-value k-point, a cutoff of 410 eV, a finer grid for the density than usual and the PAW files C, Ga_d_GW and Si_GW. The start is the lowest state of this charge in an earlier search of many sites, shapes and spins, in r²SCAN and HSE06. Its relaxation is in the meta-GGA r²SCAN, as a closed shell. That state's bonds, charges and core levels are used to choose at most three atoms, within 5.5 Å of the defect. On that structure, r²SCAN, the screened hybrid HSE06 and the GGA PBEsol give each one's binding energy as the difference of two total energies (ΔSCF), without and with a whole core hole. Its electron leaves the cell, the valence electrons relax, and the atoms and the other core electrons are held. The hole has no spin, and there is no spin–orbit coupling. Such an energy holds a constant of the PAW file, so only its shift is given, from a reference in the same supercell. Our own code aligns each cell with the perfect one by its far atoms' core levels, and takes out the potential of a charged defect's images, as Kumagai and Oba's point charges (Phys. Rev. B 89, 195205) in the crystal's calculated static permittivity. Bader charges are from critic2, with the smooth valence density summed in the whole density's basins, so they can differ from all-electron ones. The warm-ups start from neutral atoms' density, which in a charged cell draws a harmless warning from VASP's mixer (BRMIX).", "definitions": "A positive shift is to a higher binding energy. It's that between two peaks of one sample, with one Fermi level, in the limit of few defects. A defect that moves the Fermi level also moves all the peaks together, which isn't counted. A charged defect's own potential is counted, with no screening by free carriers or by a nearby defect of the other sign. The initial-state part is from the Kohn–Sham core level in the ground state, and the screening part is the rest, which is negative where the electrons screen the hole better than at the reference. The final state is the one that an SCF with a closed shell reached, and there are no satellites, widths or intensities. Few atoms lie beside a dilute defect, so a shift doesn't show that its peak could be seen. A small v is a vacancy.", "lab_check": "This method missed its lab check, whose mark was a mean miss of 25%. On 36 shifts of a host's atom with one or two known bonds changed, r²SCAN's mean miss was 0.63 eV, or 56% of the measured shifts' mean size (59% in HSE06 and 52% in PBEsol). Of the 34 that were measured at 0.3 eV or more, it gave 33 the right sign and 1 almost no shift, but it gave the smaller shift of Si–H in silicon the wrong sign. All are lines of O, C, Si, Ge or As, so no metal's line was checked, and none was measured at a lone defect in a bulk crystal. They are of the same bond at a surface, at an interface or in a film, where its strain, screening and charge differ. Our shift was too large in 13 of the 14 where our defect was charged (mostly O–H), and too small in 15 of the 22 where it was neutral. On 6 shifts between two forms of a guest, mostly in heavily doped or implanted samples, r²SCAN's mean miss was 2.55 eV (89%), with every sign right. Most of that miss is from two shifts in SiO₂ between forms of opposite charge, which it made about 2.5 times too large.", "known_error": "In our tests in r²SCAN, a cell about twice as large moved 35 shifts at 16 charged defects by a mean 0.02 eV (1.5% of their mean size) and at most 0.08, and 12 shifts at 6 neutral ones by a mean 0.04 eV (6%) and at most 0.15, at a deep defect in silicon. A cutoff of 600 eV with harder PAW files for the light elements moved 20 shifts by a mean 0.01 eV (0.7%). Like atoms' core levels in the perfect cells differ by up to 0.04 eV, and mostly by under 0.01, so a shift of under 0.1 eV means little. Searching 61 defects again, with three times the random moves, found a lower state at 7 of their 183 stable charges (4%).", "notes": ["Any electrons in the empty site are counted in its neighbours' Bader charges, and can be shared out unevenly among like atoms, so only their sum is reliable.", "In our tests on a few gas molecules, the frozen core of this PAW file for Si made Si 2p shifts about 10% larger than all-electron ΔSCF's in PySCF with bonds to F or Cl, and about 20% with bonds to O."], "lines": [{"line": "Ga 2p", "atom": "Ga1", "which": "the defect's own Ga", "neighbours_in_r²SCAN": "3 C at 1.97 Å", "Bader_charge_in_r²SCAN_e": 1.06, "against": "the line of Ga_Si(-1) in the same crystal", "shift_eV": {"r²SCAN": 1.39, "HSE06": 1.45, "PBEsol": 1.33}, "agreement_between_methods": "The three methods agree on the sign. They span 0.12 eV, or 9% of their mean size.", "parts_in_r²SCAN_eV": {"initial_state": 1.52, "screening": -0.13}, "alignment_and_images_included_in_r²SCAN_eV": 0.61, "reference_sites_in_r²SCAN": [{"neighbours": "4 C at 2.00 to 2.01 Å", "Bader_charge_e": 1.25}]}, {"line": "C 1s", "atom": "C3", "which": "the C whose bonds the defect changes most, or one of several such, which is on or near a site of its own, 2.0 Å from the nearest part of the defect", "neighbours_in_r²SCAN": "3 Si at 1.85 to 1.88 Å and 1 Ga at 1.97 Å", "Bader_charge_in_r²SCAN_e": -2.5, "against": "the line of C on the same kind of site in the perfect crystal", "shift_eV": {"r²SCAN": -0.02, "HSE06": -0.02, "PBEsol": 0.02}, "shift_from_the_mean_line_of_all_its_sites_eV": {"r²SCAN": 0.01, "HSE06": 0.01, "PBEsol": 0.05}, "agreement_between_methods": "The three methods agree that it's within 0.1 eV of zero. They span 0.04 eV.", "parts_in_r²SCAN_eV": {"initial_state": 0.14, "screening": -0.16}, "alignment_and_images_included_in_r²SCAN_eV": 0.25, "reference_sites_in_r²SCAN": [{"share": 0.5, "neighbours": "4 Si at 1.88 to 1.90 Å", "Bader_charge_e": -2.77, "shift_from_the_mean_eV": -0.03}, {"is_this_atom's": true, "share": 0.5, "neighbours": "4 Si at 1.89 Å", "Bader_charge_e": -2.77, "shift_from_the_mean_eV": 0.03}]}, {"line": "Si 2p", "atom": "Si2", "which": "the Si whose bonds the defect changes most, or one of several such, which is on or near a site of its own, 2.0 Å from the nearest part of the defect", "neighbours_in_r²SCAN": "3 C at 1.86 Å", "Bader_charge_in_r²SCAN_e": 2.19, "against": "the line of Si on the same kind of site in the perfect crystal", "shift_eV": {"r²SCAN": 0.54, "HSE06": 0.65, "PBEsol": 0.55}, "shift_from_the_mean_line_of_all_its_sites_eV": {"r²SCAN": 0.56, "HSE06": 0.67, "PBEsol": 0.57}, "agreement_between_methods": "The three methods agree on the sign. They span 0.11 eV, or 19% of their mean size.", "parts_in_r²SCAN_eV": {"initial_state": 1.01, "screening": -0.47}, "alignment_and_images_included_in_r²SCAN_eV": 0.25, "reference_sites_in_r²SCAN": [{"share": 0.5, "neighbours": "4 C at 1.88 to 1.89 Å", "Bader_charge_e": 2.77, "shift_from_the_mean_eV": -0.02}, {"is_this_atom's": true, "share": 0.5, "neighbours": "4 C at 1.89 to 1.90 Å", "Bader_charge_e": 2.76, "shift_from_the_mean_eV": 0.02}]}], "structure_in_r²SCAN": {"shape": "One Ga lies on a 4-fold site of Si, with 3 C at 1.97 Å. A 4-fold site of C is empty, 1.93 Å from the Ga. The empty site of C is of kind 2 of 2, which has 4 Si at 1.89 Å in the perfect crystal. The site of Si that holds Ga is of kind 2 of 2, which has 4 C at 1.89 to 1.90 Å in the perfect crystal.", "largest_force_eV_per_Å": 0.03, "triplet_above_the_closed_shell_at_this_structure_and_k_point_eV": 2.31, "nearest_and_most_shifted_atoms": {"columns": "atom, x, y and z (Å from the defect's middle), Bader charge (e), and initial-state shift (eV; C 1s, Ga 2p and Si 2p) from its own site in the perfect crystal, or for one of the defect's own atoms from its reference", "rows": ["Ga1 0.787 0.454 0.326 +1.06 +1.52", "Si2 -2.391 0.470 0.337 +2.19 +1.01", "C3 2.352 -0.513 -0.370 -2.50 +0.14", "C4 0.732 2.295 -0.372 -2.50 +0.13", "Si5 -0.789 -2.308 0.338 +2.19 +1.01", "C6 0.735 0.424 2.297 -2.49 +0.18", "Si7 -0.786 -0.453 -2.357 +2.32 +1.12", "Si8 2.285 3.104 0.300 +2.77 +0.19", "Si9 3.833 0.425 0.301 +2.77 +0.19", "C10 -2.310 2.206 -0.332 -2.73 +0.70", "Si11 0.747 2.210 2.839 +2.78 +0.16", "Si12 2.288 -0.459 2.839 +2.78 +0.16", "C13 0.755 -3.105 -0.334 -2.73 +0.69", "C14 -2.326 -3.106 -0.331 -2.75 +0.66", "C15 -3.854 -0.462 -0.333 -2.75 +0.67", "C16 -2.329 -1.344 -2.829 -2.75 +0.71", "C17 0.759 -1.344 -2.830 -2.74 +0.68", "C18 -0.786 1.330 -2.830 -2.75 +0.68"]}, "references": {"Ga_Si(-1)": "One Ga lies on a 4-fold site of Si, with 4 C at 2.00 to 2.01 Å. The site of Si that holds Ga is of kind 2 of 2, which has 4 C at 1.89 to 1.90 Å in the perfect crystal."}, "primitive_cell_Å": ["3.0779 0.0000 0.0000", "-1.5390 2.6655 0.0000", "0.0000 0.0000 10.0772"], "supercell_matrix": [[0, 4, 0], [2, -1, -1], [-5, -2, 0]], "nearest_image_Å": 12.3}, "run_times": ["r²SCAN relaxation in VASP, with core levels and a triplet's single point, 2 runs (159 to 160 atoms): 367 to 543 s each on 16 vCPUs (AMD EPYC).", "r²SCAN relaxation of the perfect cell in VASP, with core levels (160 atoms): 178 s on 16 vCPUs (AMD EPYC).", "r²SCAN single point in VASP, and its Bader charges in critic2, 3 runs (159 to 160 atoms): 249 to 429 s each on 16 vCPUs (AMD EPYC).", "r²SCAN single points without a core hole and with each, in VASP, from a semilocal warm-up, 4 runs (159 to 160 atoms): 264 to 1,107 s each on 16 vCPUs (AMD EPYC, Intel Xeon).", "HSE06 single point without a core hole, in VASP, from a semilocal warm-up, 3 runs (159 to 160 atoms): 517 to 788 s each on 16 vCPUs (AMD EPYC, Intel Xeon).", "HSE06 single point with a core hole, in VASP, from a semilocal warm-up, 8 runs (159 to 160 atoms): 405 to 830 s each on 16 vCPUs (AMD EPYC, Intel Xeon).", "PBEsol single points without a core hole and with each, in VASP, from a semilocal warm-up, 4 runs (159 to 160 atoms): 139 to 402 s each on 16 vCPUs (AMD EPYC, Intel Xeon).", "PBEsol single point without a core hole, in VASP, from a semilocal warm-up (160 atoms): 79 s on 16 vCPUs (AMD EPYC)."]}